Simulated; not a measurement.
{"formula": "Ca3Al2Si3O12", "space_group": "Ia-3d", "property": "the electronic and static permittivities, Born charges and optical vibrations at Γ", "method": {"name": "the dielectric response, starting from the crystal as relaxed in r²SCAN+D4", "program": "our DFT code", "run_in": "r²SCAN+D4", "as_run": ["Our DFT code calculated the response to a field by perturbation theory in r²SCAN, and the vibrations at Γ from displacements in r²SCAN+D4, for the relaxed crystal."], "by_quantity": ["birefringence: r²SCAN, of the electrons alone, at long wavelengths; in size", "electronic permittivity: r²SCAN", "refractive index: r²SCAN, of the electrons alone, at long wavelengths"], "in_general": "Perturbation theory gives the electronic permittivity and, except in most magnets, the Born charges. Where it can't take the ground state's functional, another stands in. Harmonic vibrations give the ions' part. Against measurements, r²SCAN's electronic permittivity was typically 5% off (HSE06's 2%), at worst 31% high or 66% low, and the top frequency 3%. Across 120 crystals, r²SCAN's static permittivity was typically 4% off below 20, and 21% above. Our DFT code gives the electrons' response and force constants. A repeat uses VASP. Our own scripts take slopes where runs give only forces or Berry phases, impose symmetry and sum rules, find the modes, and apply Gonze and Lee's formulas."}, "notes": ["Our DFT code calculated the response to a field by perturbation theory in r²SCAN, and the vibrations at Γ from displacements in r²SCAN+D4, for the relaxed crystal."], "structure": {"cell": {"a": 11.816}, "sites": [["Ca", "24c", 0.125, 0, 0.25], ["Al", "16a", 0, 0, 0], ["Si", "24d", 0.375, 0, 0.25], ["O", "96h", 0.0382, 0.0454, 0.6511]], "relaxed_in": "r²SCAN+D4", "starting_structure": "a measured one from the Crystallography Open Database"}, "values": {"electronic_permittivity": "3.05 (in r²SCAN)", "static_permittivity": 8.5, "refractive_index": "1.748 (in r²SCAN)", "birefringence": "0 (in r²SCAN)", "lowest_optical_vibration_at_Γ_in_cm⁻¹": 156, "highest_vibration_at_Γ_without_the_longitudinal_shift_in_cm⁻¹": 1014, "highest_vibration_at_Γ_with_the_longitudinal_shift_in_cm⁻¹": 1014}, "notes_on_the_results": {"notes": ["Electronic permittivity ε∞, with the ions held: 3.05. Well below the gap and above the vibrations, the mean gives a refractive index of 1.748.", "Born charges in e, as means over directions: Ca +2.39 (principal values +2.10, +2.42 and +2.65), Al +3.18, Si +3.17, O −1.92 (principal values −2.46, −1.70 and −1.60).", "Static permittivity, with the ions free and the cell held: 8.50. Of the 5.45 that the ions add to the mean, 1.80 comes from the vibration at 443 cm⁻¹ (kinetic energy 47% Al, 33% O and 18% Ca), 1.22 from that at 395 cm⁻¹ (51% O and 39% Al) and 0.49 from that at 185 cm⁻¹ (42% O, 26% Ca, 16% Si and 16% Al). The lowest vibration that adds 0.1 or more is at 156 cm⁻¹ (72% Ca, 16% O and 11% Al), and adds 0.18. The polar vibrations' mean frequency, weighted by what each adds and taken over inverse squares, is 318 cm⁻¹.", "Optical vibrations at Γ, without the longitudinal shift, run from 156 to 1014 cm⁻¹, and number 237. The lowest one's kinetic energy is 72% Ca, 16% O and 11% Al, and the highest one's 60% O and 39% Si. With the field that a long polar wave brings, the polar vibrations reach 1007 cm⁻¹ at most, so the highest frequency is still the 1014 of one that isn't polar."]}, "run_times": {"this_calculation": ["Our DFT code, r²SCAN+D4 finite-difference Γ-point phonons with their ground state (80 atoms, 3×3×3 k-mesh): 14 min on 16 vCPUs (Intel Xeon).", "Our DFT code, r²SCAN DFPT permittivity and Born charges with their ground state (80 atoms, 3×3×3 k-mesh, 3×3×3 k-mesh for the density and further k-points of its own for the field's response): 33 s on 16 vCPUs (AMD EPYC).", "Together these used 3.8 vCPU-hours."]}}